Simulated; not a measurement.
{"material": "amorphous SiO₂/largely crystalline HfO₂ with an oxide layer of 50% Dy and 50% Hg", "family": "dipole layers between amorphous silica and largely crystalline hafnia", "design": {"dopant": "Hg", "codopant": "Dy", "share": 50}, "added_cations_1e14_per_cm2": {"Dy": 3.63, "Hg": 3.63}, "method": "Learned potentials made this structure. NEP89 quenched the two films, and PET-MAD relaxed them, and then, with every mass set to 25 u, melted the middle of the stack at 5000 K, held it at 3200 K for 4.5 ps, cooled it to 1400 K in 9 ps and then to 100 K, and relaxed it. r²SCAN in our DFT code at 500 eV (PAW, Γ point, dipole correction) then relaxed it for up to 12 steps, towards 0.12 eV/Å. Atoms tagged 0 stayed where the potentials put them, and those tagged 2 moved as one body. The undoped stacks' and crystalline oxides' values were calculated beforehand in our DFT code, with the same PAW files. A threshold shift is the vacuum step of a blank, which is the same stack with a layer of HfO₂, less this stack's. The learned potential is poor for open 4f shells, so it melted Y in place of Dy, and only the DFT relaxation tells the two apart. There Dy is trivalent, with its 4f electrons held in the core, so their levels are left out of the gap.", "check_against_measurements": "This method missed its check: for six elements, differences between mean shifts were 0.32 V off, where 0.25 was allowed and predicting no change gives 0.44. That supports a large change's direction, and not its size. The other quantities are unchecked. Measured with Dy alone, in other stacks: about −0.25 V from a 1 nm cap, of which an unknown share reached the interface (Van Elshocht et al., Journal of Vacuum Science and Technology B 27, 209, 2009). No measured shift was compared for Hg.", "limits": "There is no silicon channel, gate metal or fixed charge, and the layer was put at the interface by hand. The potentials have no explicit long-range electrostatics. PET-MAD's energies favour large dipoles more than r²SCAN's do, so it probably exaggerates differences between layers. The slab's free faces can set its gap. The melt's height is fixed by an assumed volume for each oxide, which the added thickness mostly repeats.", "note": "This is one small glass. Its step scatters from glass to glass by 0.6 to 1.2 V, depending on the layer, so only the mean of many is a prediction. A state's shares are as our DFT code divides it among the atoms, and another division would give other shares.", "caution": "Some of these results are doubtful; see the notes after them.", "zero_of_the_shifts": "The blank only adds HfO₂ to HfO₂, which should shift nothing, yet its vacuum step lies 0.26 ± 0.05 V from that of the stack with no layer, for an unknown cause. So the zero of these shifts is unsure by about that much, and those from the blank were mostly more negative than the measured ones.", "r2SCAN": {"vacuum_step_hafnia_less_silica_eV": -0.848, "slab_gap_eV": 2.891, "highest_filled_state_shares": {"O": 0.95, "Si": 0.0, "Hf": 0.04, "Dy": 0.01, "Hg": 0.01}, "lowest_empty_state_shares": {"O": 0.51, "Si": 0.03, "Hf": 0.03, "Dy": 0.01, "Hg": 0.41}, "threshold_shift_V": -0.522, "largest_force_left_eV_per_angstrom": 0.101, "dopants": {"Dy": {"effective_coordination_number": 5.25, "oxygen_bond_angstrom": 2.244, "share_of_its_oxygens_on_Si": 0.5, "share_of_its_oxygens_on_Hf": 0.6}, "Hg": {"effective_coordination_number": 2.26, "oxygen_bond_angstrom": 2.075, "share_of_its_oxygens_on_Si": 0.5, "share_of_its_oxygens_on_Hf": 0.5}}, "Si_O_Si_bridges": 41, "oxygens_on_one_Si": 14, "O_O_bonds": 0}, "structure_from_the_learned_potentials": {"cell_angstrom": [10.5, 10.5, 29.0], "elements": "O O Si O O O O Si Si O O Si O O O Si O O Si Si Si O O Si O O O Si O O Si Si O O O O O Si Si O O O Si Si O O Si O O Si O O O O O O O O O Si O Si Si O O O O Si Si O O Si Hf O O O Hf Hf O O O Hf O Hf O Hf Hf O O Hf Hf O O O O Hf O O O O Hf Hf O Hf Hf O O O O O O O O O Hf Hf Hf Hf O O O O O Hf O O Hf O O O O Hf O O O Hf Hf O O O Hf O O O O O Dy Hg Dy Dy O Hg Hg Hg O O O O O O Dy O", "tags": "100010111010110001101101111100110011101101010001000101011110010100001000112212121111212222222122211212122112112211121222122111111112122211221221111111111111111111", "positions_angstrom": [[9.451, 3.716, 13.359], [0.514, 7.755, 7.963], [7.578, 5.099, 6.001], [5.448, 2.96, 7.355], [2.067, 1.969, 13.051], [6.96, 9.418, 5.784], [9.871, 8.769, 14.352], [10.251, 4.991, 13.916], [3.22, 0.188, 9.511], [1.35, 4.02, 5.417], [5.58, 10.251, 12.298], [0.034, 3.964, 6.401], [2.367, 0.944, 10.699], [4.794, 3.353, 14.185], [3.249, 5.728, 5.647], [6.077, 6.374, 8.255], [7.47, 6.648, 5.427], [10.106, 6.398, 9.919], [2.685, 2.296, 11.626], [3.808, 7.034, 6.411], [5.391, 3.2, 12.717], [7.693, 2.68, 9.217], [5.039, 7.69, 5.582], [9.069, 0.124, 16.727], [8.302, 5.818, 11.664], [7.991, 10.272, 13.067], [6.679, 2.149, 12.528], [5.34, 6.058, 11.281], [6.71, 7.757, 7.688], [0.316, 5.029, 7.593], [7.855, 1.081, 9.137], [4.695, 9.046, 11.701], [4.504, 6.445, 7.785], [2.979, 3.756, 7.488], [9.611, 5.907, 15.055], [4.238, 9.624, 10.228], [9.466, 8.286, 11.795], [4.164, 3.02, 8.312], [9.622, 6.695, 11.459], [3.407, 8.762, 12.66], [4.05, 3.232, 5.164], [2.014, 5.828, 9.257], [5.555, 2.891, 5.749], [9.386, 9.44, 13.004], [9.461, 0.794, 8.595], [3.743, 1.508, 8.721], [9.966, 0.881, 7.065], [2.087, 3.68, 10.92], [0.534, 10.145, 6.753], [2.902, 4.169, 5.897], [2.411, 9.718, 8.492], [6.097, 6.084, 9.834], [6.595, 4.036, 5.237], [5.496, 7.616, 11.754], [0.008, 2.388, 6.789], [2.266, 1.984, 16.171], [7.576, 0.446, 10.608], [3.689, 5.885, 11.185], [10.421, 0.203, 12.685], [0.559, 6.25, 8.603], [9.084, 4.483, 5.835], [6.959, 0.58, 12.113], [1.488, 8.949, 7.407], [4.236, 4.07, 9.533], [8.576, 0.774, 6.255], [6.12, 1.372, 5.574], [6.996, 5.216, 7.536], [7.029, 0.372, 6.51], [2.936, 4.853, 10.153], [2.605, 8.134, 6.521], [6.599, 0.377, 8.134], [6.583, 7.89, 6.064], [1.819, 2.196, 18.299], [2.377, 5.74, 16.571], [6.485, 5.537, 23.828], [1.566, 0.289, 22.022], [4.365, 3.802, 19.705], [2.677, 9.036, 22.304], [1.172, 4.288, 14.397], [9.343, 3.787, 21.823], [2.956, 7.366, 18.37], [1.663, 5.514, 18.492], [10.325, 9.906, 17.535], [9.619, 3.733, 19.645], [4.043, 2.039, 23.792], [1.625, 8.969, 18.396], [0.09, 0.285, 23.409], [4.096, 0.29, 21.828], [9.291, 2.038, 23.783], [2.68, 2.038, 22.313], [7.927, 5.536, 22.3], [9.29, 5.541, 23.779], [6.486, 9.032, 23.828], [0.386, 7.202, 18.079], [1.234, 2.037, 23.836], [5.342, 0.283, 23.413], [4.093, 3.786, 21.829], [8.317, 0.724, 18.063], [5.43, 5.6, 19.841], [6.812, 3.784, 22.021], [4.368, 7.299, 19.775], [5.34, 7.284, 23.406], [0.206, 1.789, 19.51], [5.341, 3.785, 23.414], [7.929, 2.036, 22.306], [3.867, 6.36, 14.56], [2.915, 5.483, 20.154], [1.563, 3.787, 22.022], [5.67, 3.64, 18.088], [5.462, 8.966, 19.441], [9.34, 7.285, 21.817], [6.813, 0.285, 22.018], [0.146, 5.526, 19.915], [2.998, 9.072, 20.197], [6.868, 2.111, 18.639], [0.088, 3.786, 23.411], [6.322, 9.024, 17.516], [2.677, 5.538, 22.306], [1.233, 5.539, 23.83], [9.345, 0.29, 21.821], [9.508, 1.197, 15.67], [4.091, 7.284, 21.822], [6.486, 2.033, 23.832], [4.288, 0.275, 19.683], [8.179, 5.587, 20.134], [8.204, 2.003, 20.23], [9.472, 0.134, 19.742], [5.453, 2.011, 20.082], [8.22, 9.041, 20.167], [2.94, 2.092, 20.083], [4.287, 2.508, 11.721], [0.088, 7.286, 23.403], [5.662, 0.487, 18.012], [1.56, 7.287, 22.011], [4.043, 9.034, 23.778], [7.927, 9.035, 22.298], [3.574, 7.387, 16.275], [5.41, 7.133, 17.464], [6.811, 7.286, 22.011], [1.235, 9.033, 23.828], [9.436, 7.28, 19.67], [9.292, 9.037, 23.774], [4.041, 5.539, 23.784], [0.264, 9.048, 19.92], [0.549, 3.824, 18.093], [2.704, 0.255, 18.307], [9.722, 7.703, 16.193], [2.295, 6.528, 13.244], [6.946, 5.498, 18.278], [0.157, 2.11, 14.11], [3.062, 3.805, 18.136], [3.603, 0.392, 15.92], [8.086, 4.114, 10.566], [1.76, 9.875, 12.692], [7.989, 9.439, 16.333], [0.246, 6.053, 12.583], [8.182, 7.349, 17.974], [4.823, 9.211, 16.117], [5.802, 4.709, 12.092], [2.036, 8.647, 16.333], [3.098, 4.021, 15.412], [8.243, 3.67, 18.222]]}, "structure_after_r2SCAN": {"cell_angstrom": [10.5, 10.5, 29.0], "elements": "O O Si O O O O Si Si O O Si O O O Si O O Si Si Si O O Si O O O Si O O Si Si O O O O O Si Si O O O Si Si O O Si O O Si O O O O O O O O O Si O Si Si O O O O Si Si O O Si Hf O O O Hf Hf O O O Hf O Hf O Hf Hf O O Hf Hf O O O O Hf O O O O Hf Hf O Hf Hf O O O O O O O O O Hf Hf Hf Hf O O O O O Hf O O Hf O O O O Hf O O O Hf Hf O O O Hf O O O O O Dy Hg Dy Dy O Hg Hg Hg O O O O O O Dy O", "tags": "100010111010110001101101111100110011101101010001000101011110010100001000112212121111212222222122211212122112112211121222122111111112122211221221111111111111111111", "positions_angstrom": [[9.341, 3.589, 12.987], [0.514, 7.755, 7.963], [7.578, 5.099, 6.001], [5.448, 2.96, 7.355], [2.113, 2.025, 13.03], [6.96, 9.418, 5.784], [9.903, 8.698, 14.106], [10.032, 4.874, 13.654], [3.222, 0.186, 9.509], [1.35, 4.02, 5.417], [5.572, 10.267, 12.294], [0.034, 3.964, 6.401], [2.363, 0.954, 10.682], [4.764, 3.327, 14.133], [3.249, 5.728, 5.647], [6.077, 6.374, 8.255], [7.47, 6.648, 5.427], [10.015, 6.36, 9.83], [2.71, 2.307, 11.588], [3.808, 7.034, 6.411], [5.388, 3.196, 12.68], [7.688, 2.675, 9.186], [5.039, 7.69, 5.582], [8.86, -0.014, 16.329], [8.184, 5.87, 11.599], [8.005, 10.274, 12.982], [6.676, 2.152, 12.501], [5.353, 6.073, 11.285], [6.71, 7.757, 7.688], [0.316, 5.029, 7.593], [7.853, 1.081, 9.12], [4.703, 9.049, 11.706], [4.504, 6.445, 7.785], [2.979, 3.756, 7.488], [9.284, 5.75, 14.749], [4.233, 9.624, 10.23], [9.402, 8.318, 11.583], [4.164, 3.02, 8.312], [9.505, 6.716, 11.334], [3.426, 8.772, 12.668], [4.05, 3.232, 5.164], [2.0, 5.854, 9.276], [5.555, 2.891, 5.749], [9.38, 9.44, 12.813], [9.461, 0.794, 8.595], [3.743, 1.508, 8.721], [9.966, 0.881, 7.065], [2.111, 3.691, 10.883], [0.534, 10.145, 6.753], [2.902, 4.169, 5.897], [2.411, 9.718, 8.492], [6.094, 6.098, 9.826], [6.595, 4.036, 5.237], [5.522, 7.632, 11.751], [0.008, 2.388, 6.789], [1.899, 1.813, 15.778], [7.55, 0.446, 10.576], [3.712, 5.91, 11.14], [10.441, 0.18, 12.492], [0.559, 6.25, 8.603], [9.084, 4.483, 5.835], [6.944, 0.592, 12.079], [1.488, 8.949, 7.407], [4.257, 4.088, 9.508], [8.576, 0.774, 6.255], [6.12, 1.372, 5.574], [6.996, 5.216, 7.536], [7.029, 0.372, 6.51], [2.961, 4.873, 10.131], [2.605, 8.134, 6.521], [6.599, 0.377, 8.134], [6.583, 7.89, 6.064], [1.563, 2.047, 17.909], [2.218, 5.648, 16.156], [6.271, 5.408, 23.39], [1.352, 0.16, 21.584], [4.141, 3.679, 19.26], [2.463, 8.907, 21.865], [0.93, 4.208, 14.21], [9.129, 3.658, 21.385], [2.762, 7.233, 17.964], [1.456, 5.389, 18.059], [10.117, 9.789, 17.143], [9.382, 3.616, 19.208], [3.829, 1.91, 23.354], [1.44, 8.839, 17.988], [-0.123, 0.157, 22.971], [3.882, 0.161, 21.39], [9.078, 1.91, 23.345], [2.466, 1.91, 21.874], [7.713, 5.407, 21.862], [9.076, 5.413, 23.341], [6.273, 8.903, 23.39], [0.196, 7.083, 17.648], [1.02, 1.908, 23.398], [5.128, 0.154, 22.974], [3.88, 3.657, 21.39], [8.05, 0.537, 17.652], [5.223, 5.469, 19.392], [6.598, 3.655, 21.583], [4.185, 7.178, 19.352], [5.126, 7.155, 22.968], [-0.039, 1.663, 19.095], [5.127, 3.656, 22.975], [7.715, 1.907, 21.867], [3.768, 6.279, 14.177], [2.707, 5.331, 19.706], [1.349, 3.658, 21.584], [5.438, 3.518, 17.652], [5.253, 8.86, 19.024], [9.127, 7.157, 21.378], [6.599, 0.156, 21.58], [-0.06, 5.41, 19.482], [2.791, 8.948, 19.76], [6.64, 1.99, 18.205], [-0.126, 3.658, 22.973], [6.134, 8.937, 17.112], [2.463, 5.41, 21.868], [1.019, 5.41, 23.392], [9.131, 0.162, 21.383], [9.278, 1.127, 15.338], [3.877, 7.155, 21.384], [6.272, 1.904, 23.394], [4.078, 0.158, 19.258], [7.969, 5.438, 19.682], [7.973, 1.886, 19.786], [9.252, -0.013, 19.318], [5.231, 1.898, 19.652], [7.999, 8.914, 19.73], [2.711, 1.979, 19.655], [4.313, 2.503, 11.649], [-0.126, 7.157, 22.965], [5.423, 0.379, 17.587], [1.346, 7.158, 21.573], [3.829, 8.906, 23.34], [7.713, 8.906, 21.86], [3.45, 7.286, 15.895], [5.232, 7.038, 17.065], [6.597, 7.157, 21.572], [1.021, 8.904, 23.39], [9.233, 7.146, 19.251], [9.078, 8.908, 23.335], [3.828, 5.41, 23.345], [0.053, 8.911, 19.497], [0.33, 3.703, 17.68], [2.5, 0.142, 17.889], [9.457, 7.556, 15.856], [2.065, 6.445, 13.122], [6.733, 5.361, 17.823], [0.077, 2.042, 13.921], [2.842, 3.636, 17.649], [3.328, 0.248, 15.527], [8.062, 4.088, 10.57], [1.752, 9.815, 12.605], [7.81, 9.291, 15.89], [0.107, 6.022, 12.43], [7.975, 7.232, 17.577], [4.648, 9.122, 15.725], [5.799, 4.706, 12.072], [1.927, 8.577, 15.946], [2.898, 3.81, 15.18], [8.029, 3.531, 17.769]]}, "notes_on_the_results": {"known_limit": "Where our DFT code holds a lanthanide's 4f shell in the core, it uses pslibrary's PAW files with an added f projector. That projector was set by agreement with VASP, so a repeat in VASP isn't wholly independent. "}, "run_times": ["melt and quench of 2 cells with the learned potential PET-MAD, 64 runs (162 atoms): 2,277 to 5,205 s each on 4 vCPUs (AMD EPYC, Intel Xeon).", "r²SCAN relaxation in our DFT code, 122 runs (162 atoms): 187 to 1,549 s each on 16 vCPUs (AMD EPYC, Intel Xeon).", "HSE06 single point in our DFT code, 3 runs (162 atoms): 560 to 1,473 s each on 16 vCPUs (AMD EPYC, Intel Xeon)."]}